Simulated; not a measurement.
{"formula": "Mn4RhS8", "space_group": "C2/m", "property": "orbital make-up of the electronic states", "method": {"name": "r²SCAN, with Löwdin's projections of the states", "program": "our DFT code", "known_error": "In our tests on 61 crystals, our DFT code and VASP agreed within 0.05 eV on a centre and 1 point on a share nine times in ten, but another choice of orbitals often changes a share by 10 to 60% of itself, and typically moves a centre by 0.1 eV, or by 0.3 for an early metal's d and 0.7 for a metal's p."}, "notes": ["Our DFT code projects the states on free atoms' orbitals, made orthogonal by Löwdin's method, and our own script averages over energy, so counts and shares are approximate.", "A shell's centre is the mean energy of the middle 80% of its filled states, over all its element's atoms, and its marks are the means around their 10% and 90% points. Its count includes its share of the bonds, so a formally empty shell has one too.", "Energies are from the Fermi level, and states are counted down to −12 eV, or −17 for S 3p. A shell may have gaps between its marks, so its centre is a mean and needn't be a level. Weight in a distant band can pull a mark far out, and the centre too.", "Densities of states are of both spins, and are converged to about 5%, except beside narrow peaks and in dips. Those at the Fermi level are averaged over about 0.1 eV, so beside a steep edge they take in its tail.", "The rest of the states lies in shells that aren't named, such as most elements' outer s, or in no orbital, as between the atoms. Most metals' empty p shells aren't projected on, so their neighbours' counts and shares take in part of that weight.", "The remaining notes are on the crystal's structure and ground state.", "r²SCAN can give a metal moments that are too large, or that the real one lacks, and can choose the wrong order."], "caution": "The crystal's structure or ground state is in some doubt; see the notes after the results.", "structure": {"cell": {"a": 11.089, "b": 6.833, "c": 7.898, "beta": 130.35}, "sites": [["Mn", "4g", 0, 0.2768, 0], ["Mn", "4i", 0.2747, 0, 0.5166], ["Rh", "2c", 0, 0, 0.5], ["S", "4i", 0.004, 0, 0.8081], ["S", "4i", 0.4604, 0, 0.1851], ["S", "8j", 0.2085, 0.2357, 0.666]], "relaxed_in": "r²SCAN", "starting_structure": "a calculated one from the Alexandria database"}, "values": {"filled_shells": {"Mn 3d": {"electrons_per_atom": 5.3, "centre_eV": -3.57, "lower_mark_eV": -5.3, "upper_mark_eV": -1.6}, "Rh 4d": {"electrons_per_atom": 7.8, "centre_eV": -3.15, "lower_mark_eV": -5.8, "upper_mark_eV": -1.0}, "S 3p": {"electrons_per_atom": 4.6, "centre_eV": -3.76, "lower_mark_eV": -6.1, "upper_mark_eV": -1.3}}, "states_at_the_fermi_level_per_eV_per_atom": 0.1, "mean_states_per_eV_per_atom_in_ranges_from_the_fermi_level": {"−1.5 to 0 eV": 0.41, "−0.3 to 0 eV": 0.29, "0 to 0.3 eV": 0.2, "0 to 1.5 eV": 0.54}, "shares_at_the_fermi_level_percent": {"S 3p": 49, "Mn 3d": 36, "Rh 4d": 8, "the rest": 6}, "states_at_the_fermi_level_per_eV_per_atom_of_its_element": {"Mn 3d": 0.12, "Rh 4d": 0.11, "S 3p": 0.083}}, "ground_state": {"method": "r²SCAN", "program": "our DFT code", "energy_above_hull_meV_per_atom": 44, "magnetic_order": "antiferromagnetic"}, "notes_on_the_results": {"notes": ["Within 1.5 eV of the Fermi level the density of states, per eV and atom and averaged over about 0.1 eV, is highest (0.90) at the upper end of that range. Within 1.5 eV of the Fermi level it is lowest (0.10) at +0.05 eV.", "The remaining notes are on the crystal's structure and ground state.", "In its magnetic order, a distortion strains the crystal by up to 0.3% and shifts atoms by up to 0.03 Å, which is averaged out in the structure that is given.", "The ground state's bands, in r²SCAN, touch or overlap only slightly, and that functional can close a real gap."]}, "run_times": {"this_property": ["Our DFT code, r²SCAN single point with density of states (26 atoms, 144 k-points, 770-point k-mesh for the density of states, spin-polarised): 3.6 min on 16 vCPUs (AMD EPYC)."]}}